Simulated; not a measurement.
{"material": "amorphous SiO₂/largely crystalline HfO₂ with an oxide layer of Mg", "family": "dipole layers between amorphous silica and largely crystalline hafnia", "design": {"dopant": "Mg", "codopant": null, "share": 50}, "added_cations_1e14_per_cm2": {"Mg": 7.26}, "method": "Learned potentials made this structure. NEP89 quenched the two films, and PET-MAD relaxed them, and then, with every mass set to 25 u, melted the middle of the stack at 5000 K, held it at 3200 K for 4.5 ps, cooled it to 1400 K in 9 ps and then to 100 K, and relaxed it. r²SCAN at 500 eV (PAW, Γ point, dipole correction) then relaxed it for up to 12 steps, towards 0.12 eV/Å. Atoms tagged 0 stayed where the potentials put them, and those tagged 2 moved as one body. A threshold shift is the vacuum step of a blank, which is the same stack with a layer of HfO₂, less this stack's.", "check_against_measurements": "This method missed its check: for six elements, differences between mean shifts were 0.32 V off, where 0.25 was allowed and predicting no change gives 0.44. That supports a large change's direction, and not its size. The other quantities are unchecked.", "limits": "There is no silicon channel, gate metal or fixed charge, and the layer was put at the interface by hand. The potentials have no explicit long-range electrostatics. PET-MAD's energies favour large dipoles more than r²SCAN's do, so it probably exaggerates differences between layers. The slab's free faces can set its gap.", "note": "This is one small glass. Its step scatters by about 0.8 V from glass to glass, so only the mean of many is a prediction. A state's shares are as the DFT code divides it among the atoms, and another division would give other shares.", "caution": "Some of these results are doubtful; see the notes after them.", "zero_of_the_shifts": "The blank only adds HfO₂ to HfO₂, which should shift nothing, yet its vacuum step lies 0.26 ± 0.05 V from that of the stack with no layer, for an unknown cause. So the zero of these shifts is unsure by about that much, and those from the blank were mostly more negative than the measured ones.", "threshold_shift_of_all_cells_V": {"mean": -0.404, "standard_error": 0.085, "cells": 128, "mean_from_the_stack_with_no_layer": -0.139}, "r2SCAN": {"vacuum_step_hafnia_less_silica_eV": -2.136, "slab_gap_eV": 3.667, "highest_filled_state_shares": {"O": 0.95, "Si": 0.04, "Hf": 0.0, "Mg": 0.02}, "lowest_empty_state_shares": {"O": 0.39, "Si": 0.0, "Hf": 0.6, "Mg": 0.0}, "threshold_shift_V": 0.434, "largest_force_left_eV_per_angstrom": 0.094, "dopants": {"Mg": {"effective_coordination_number": 4.11, "oxygen_bond_angstrom": 1.995, "share_of_its_oxygens_on_Si": 0.44, "share_of_its_oxygens_on_Hf": 0.59}}, "Si_O_Si_bridges": 42, "oxygens_on_one_Si": 12, "O_O_bonds": 0}, "structure_from_the_learned_potentials": {"cell_angstrom": [10.5, 10.5, 28.0], "elements": "O O O O O Si Si Si Si O Si Si O O O O O O O O Si Si O O Si Si O O O O Si O O Si Si O O Si O O Si Si Si Si O Si O O O O O O Si Si O O O Si O O O O O Si O O O O O Si O O Hf O Hf Hf Hf Hf O O O O O O O O O O O Hf O O O O O O O O O O O O O O Hf Hf Hf O O O O O Hf Hf Hf O O O O O Hf Hf Hf Hf Hf Hf O Hf O Hf Hf O O O O O Hf Hf O O Hf O O O O O Mg Mg O Mg Mg O O Mg Mg O Mg O O Mg", "tags": "0110100111100100111001010110001111000011111110111000011100000000001110012211112111212112212221211212122112122121212112121221222211221111212221121111111111111111", "positions_angstrom": [[1.5, 6.109, 8.603], [0.673, 0.286, 11.716], [8.871, 9.41, 11.335], [9.453, 1.032, 5.276], [1.133, 5.014, 17.05], [4.208, 8.184, 6.281], [9.647, 2.476, 6.071], [8.883, 4.176, 14.346], [9.332, 7.83, 11.47], [3.804, 9.347, 10.546], [7.364, 4.206, 9.617], [3.072, 6.487, 8.47], [7.533, 4.379, 7.972], [10.427, 3.736, 14.704], [8.498, 3.562, 5.658], [2.8, 2.696, 7.595], [2.283, 1.313, 9.91], [0.47, 3.368, 11.91], [5.488, 7.558, 11.567], [9.347, 2.106, 7.634], [7.524, 4.675, 6.386], [9.352, 3.21, 11.629], [7.769, 8.031, 7.715], [1.93, 5.037, 13.416], [6.704, 9.218, 7.745], [0.358, 7.278, 8.926], [7.992, 7.135, 12.095], [3.265, 4.152, 5.511], [8.193, 6.123, 6.002], [9.105, 8.671, 5.475], [1.119, 3.725, 13.479], [4.176, 2.525, 12.119], [9.401, 0.735, 9.712], [5.702, 2.135, 11.484], [9.963, 10.041, 5.788], [0.976, 9.902, 5.268], [5.645, 8.907, 6.56], [2.952, 1.328, 8.46], [5.745, 0.614, 10.953], [1.876, 2.34, 13.665], [6.618, 6.398, 11.663], [3.922, 7.745, 11.169], [9.628, 0.33, 11.256], [4.751, 2.327, 13.767], [9.727, 6.993, 10.11], [2.338, 2.895, 6.039], [6.275, 2.056, 13.044], [3.677, 6.703, 9.954], [6.862, 5.607, 10.255], [3.351, 7.867, 7.634], [0.69, 3.065, 5.906], [9.98, 10.101, 7.41], [4.397, 5.188, 6.149], [4.999, 10.23, 9.84], [5.957, 9.139, 9.173], [6.176, 5.411, 12.869], [5.934, 4.643, 5.946], [2.359, 10.478, 5.883], [3.961, 5.355, 7.717], [3.424, 9.337, 5.461], [2.252, 0.192, 7.515], [2.692, 1.472, 5.288], [4.458, 0.77, 8.724], [8.807, 7.499, 6.608], [10.143, 7.243, 7.471], [4.354, 6.725, 5.534], [1.082, 8.595, 9.366], [8.82, 3.712, 10.194], [6.319, 3.09, 10.315], [9.003, 0.622, 8.191], [7.481, 0.161, 7.762], [0.007, 7.87, 12.537], [3.964, 5.012, 22.303], [5.114, 3.261, 22.728], [8.388, 8.551, 18.571], [7.927, 4.934, 18.575], [0.33, 6.917, 16.859], [0.429, 10.274, 17.118], [10.364, 3.271, 22.732], [5.781, 6.965, 15.356], [3.823, 6.447, 18.184], [1.398, 3.246, 19.138], [2.672, 3.268, 22.679], [9.165, 6.516, 18.178], [5.434, 5.012, 20.914], [8.955, 1.656, 12.006], [8.292, 5.526, 14.978], [5.433, 8.514, 20.912], [10.36, 10.27, 22.727], [5.775, 10.312, 17.287], [7.918, 10.268, 22.677], [7.96, 8.518, 20.72], [5.435, 1.515, 20.909], [6.894, 10.257, 19.01], [2.669, 10.265, 22.674], [1.846, 10.285, 18.905], [8.758, 4.225, 12.733], [2.713, 1.52, 20.719], [9.392, 1.182, 16.604], [2.711, 8.519, 20.715], [9.455, 10.364, 18.816], [5.111, 10.264, 22.724], [5.109, 6.762, 22.727], [6.806, 3.201, 19.117], [5.606, 6.949, 17.402], [1.299, 10.27, 21.201], [2.728, 1.756, 18.565], [7.962, 5.016, 20.722], [10.36, 6.767, 22.728], [6.395, 4.972, 17.098], [7.917, 6.771, 22.678], [7.036, 8.47, 17.082], [6.553, 3.264, 21.202], [8.311, 1.575, 18.532], [1.302, 3.271, 21.204], [0.917, 10.203, 15.209], [6.76, 6.78, 19.082], [7.964, 1.52, 20.721], [1.671, 8.442, 17.074], [7.921, 3.268, 22.679], [2.434, 4.96, 18.572], [3.962, 8.513, 22.3], [9.212, 8.517, 22.305], [6.281, 5.115, 14.794], [6.548, 6.764, 21.203], [9.215, 5.017, 22.306], [2.668, 6.769, 22.67], [3.967, 1.514, 22.303], [1.446, 6.807, 19.097], [7.914, 0.999, 15.17], [6.55, 10.266, 21.202], [0.183, 8.519, 20.915], [9.189, 3.42, 18.109], [3.761, 3.553, 18.15], [9.656, 8.667, 16.978], [4.525, 8.781, 17.701], [9.216, 1.52, 22.306], [2.808, 8.33, 18.63], [0.185, 1.523, 20.916], [2.713, 5.014, 20.717], [1.298, 6.768, 21.199], [0.451, 7.147, 14.983], [1.582, 1.662, 16.907], [0.183, 5.018, 20.913], [6.303, 10.296, 15.372], [4.093, 1.126, 14.533], [1.978, 1.91, 11.72], [1.499, 6.854, 13.277], [8.6, 9.781, 14.424], [1.84, 9.872, 10.415], [0.233, 3.2, 16.844], [4.949, 3.6, 14.778], [7.875, 3.049, 14.898], [2.262, 1.048, 15.011], [7.146, 8.537, 15.003], [6.935, 1.595, 17.031], [10.344, 8.923, 14.217], [2.876, 7.747, 12.324], [4.432, 1.137, 17.804], [5.521, 3.027, 17.533]]}, "structure_after_r2SCAN": {"cell_angstrom": [10.5, 10.5, 28.0], "elements": "O O O O O Si Si Si Si O Si Si O O O O O O O O Si Si O O Si Si O O O O Si O O Si Si O O Si O O Si Si Si Si O Si O O O O O O Si Si O O O Si O O O O O Si O O O O O Si O O Hf O Hf Hf Hf Hf O O O O O O O O O O O Hf O O O O O O O O O O O O O O Hf Hf Hf O O O O O Hf Hf Hf O O O O O Hf Hf Hf Hf Hf Hf O Hf O Hf Hf O O O O O Hf Hf O O Hf O O O O O Mg Mg O Mg Mg O O Mg Mg O Mg O O Mg", "tags": "0110100111100100111001010110001111000011111110111000011100000000001110012211112111212112212221211212122112122121212112121221222211221111212221121111111111111111", "positions_angstrom": [[1.5, 6.109, 8.603], [0.632, 0.276, 11.724], [8.823, 9.418, 11.232], [9.453, 1.032, 5.276], [1.062, 5.118, 16.774], [4.208, 8.184, 6.281], [9.647, 2.476, 6.071], [8.966, 4.35, 14.187], [9.303, 7.841, 11.37], [3.838, 9.366, 10.537], [7.425, 4.213, 9.592], [3.072, 6.487, 8.47], [7.533, 4.379, 7.972], [10.477, 3.81, 14.528], [8.498, 3.562, 5.658], [2.8, 2.696, 7.595], [2.282, 1.266, 9.909], [0.526, 3.358, 11.804], [5.512, 7.535, 11.546], [9.347, 2.106, 7.634], [7.524, 4.675, 6.386], [9.41, 3.245, 11.54], [7.769, 8.031, 7.715], [1.981, 5.111, 13.225], [6.704, 9.218, 7.745], [0.351, 7.268, 8.914], [7.987, 7.157, 12.08], [3.265, 4.152, 5.511], [8.193, 6.123, 6.002], [9.105, 8.671, 5.475], [1.19, 3.795, 13.344], [4.327, 2.533, 12.132], [9.396, 0.793, 9.714], [5.822, 2.109, 11.501], [9.963, 10.041, 5.788], [0.976, 9.902, 5.268], [5.645, 8.907, 6.56], [2.952, 1.328, 8.46], [5.823, 0.606, 10.932], [1.997, 2.441, 13.556], [6.642, 6.377, 11.598], [3.957, 7.774, 11.152], [9.594, 0.337, 11.241], [4.795, 2.269, 13.761], [9.662, 6.966, 10.036], [2.338, 2.895, 6.039], [6.369, 1.926, 13.094], [3.666, 6.717, 9.96], [6.922, 5.63, 10.182], [3.351, 7.867, 7.634], [0.69, 3.065, 5.906], [9.98, 10.101, 7.41], [4.397, 5.188, 6.149], [5.025, 10.241, 9.829], [5.968, 9.133, 9.174], [6.209, 5.292, 12.714], [5.934, 4.643, 5.946], [2.359, 10.478, 5.883], [3.961, 5.355, 7.717], [3.424, 9.337, 5.461], [2.252, 0.192, 7.515], [2.692, 1.472, 5.288], [4.458, 0.77, 8.724], [8.807, 7.499, 6.608], [10.143, 7.243, 7.471], [4.354, 6.725, 5.534], [1.053, 8.586, 9.385], [8.903, 3.717, 10.095], [6.439, 3.087, 10.365], [9.003, 0.622, 8.191], [7.481, 0.161, 7.762], [0.044, 7.911, 12.352], [3.867, 5.115, 21.974], [5.017, 3.364, 22.398], [8.258, 8.658, 18.251], [7.828, 5.025, 18.277], [0.242, 7.018, 16.646], [0.302, 10.382, 16.858], [10.267, 3.374, 22.402], [5.807, 6.977, 15.044], [3.738, 6.562, 17.846], [1.312, 3.354, 18.812], [2.575, 3.372, 22.349], [9.058, 6.621, 17.93], [5.338, 5.116, 20.584], [8.956, 1.71, 12.005], [8.375, 5.707, 14.81], [5.337, 8.617, 20.582], [10.264, 10.373, 22.397], [5.675, 10.416, 16.868], [7.822, 10.371, 22.348], [7.864, 8.621, 20.39], [5.338, 1.619, 20.579], [6.758, 10.372, 18.644], [2.573, 10.369, 22.345], [1.734, 10.388, 18.626], [8.86, 4.353, 12.573], [2.617, 1.624, 20.39], [9.28, 1.277, 16.297], [2.615, 8.623, 20.385], [9.326, 10.47, 18.518], [5.014, 10.368, 22.395], [5.012, 6.866, 22.397], [6.694, 3.28, 18.779], [5.521, 7.074, 17.056], [1.203, 10.374, 20.872], [2.666, 1.85, 18.275], [7.866, 5.12, 20.393], [10.263, 6.87, 22.398], [6.319, 5.072, 16.831], [7.821, 6.874, 22.348], [6.946, 8.574, 16.744], [6.456, 3.368, 20.872], [8.165, 1.67, 18.163], [1.206, 3.374, 20.874], [0.863, 10.304, 14.976], [6.641, 6.9, 18.76], [7.867, 1.623, 20.391], [1.568, 8.566, 16.801], [7.824, 3.371, 22.349], [2.388, 5.064, 18.252], [3.865, 8.617, 21.971], [9.116, 8.62, 21.976], [6.371, 5.087, 14.652], [6.452, 6.867, 20.873], [9.119, 5.12, 21.977], [2.571, 6.872, 22.341], [3.87, 1.617, 21.973], [1.367, 6.913, 18.774], [7.845, 1.105, 14.738], [6.454, 10.369, 20.872], [0.087, 8.623, 20.586], [9.086, 3.521, 17.827], [3.69, 3.638, 17.849], [9.549, 8.756, 16.679], [4.428, 8.882, 17.316], [9.119, 1.623, 21.977], [2.739, 8.441, 18.3], [0.089, 1.626, 20.586], [2.616, 5.118, 20.388], [1.201, 6.872, 20.869], [0.429, 7.228, 14.778], [1.488, 1.748, 16.66], [0.087, 5.122, 20.584], [6.328, 10.324, 14.991], [4.097, 1.071, 14.498], [1.94, 1.887, 11.661], [1.514, 6.916, 13.154], [8.626, 9.907, 14.08], [1.843, 9.807, 10.478], [0.197, 3.301, 16.674], [5.041, 3.516, 14.795], [7.887, 3.287, 14.732], [2.237, 1.098, 14.875], [7.182, 8.578, 14.649], [6.818, 1.687, 16.626], [10.359, 9.01, 13.986], [2.921, 7.858, 12.318], [4.331, 1.206, 17.488], [5.404, 3.108, 17.104]]}, "notes_on_the_results": {"known_limit": "The melt's height was fixed by an assumed volume for each oxide, mostly near its crystal's, so the added thickness largely repeats that input, and says little about which volumes suit a glass. Also, the blank's own HfO₂ opens about two Si–O–Si bridges a cell, and leaves about four more oxygens on one Si, so a gain in bridges against the blank needn't mean that a layer makes any. "}, "run_times": ["melt and quench of 2 cells with the learned potential PET-MAD, 64 runs (160 atoms): 1,959 to 4,689 s each on 4 vCPUs (AMD EPYC, Intel Xeon).", "r²SCAN relaxation, 128 runs (160 atoms): 95 to 532 s each on 16 vCPUs (AMD EPYC, Intel Xeon).", "HSE06 single point, 4 runs (160 atoms): 400 to 609 s each on 16 vCPUs (AMD EPYC, Intel Xeon)."]}